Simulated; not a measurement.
{"formula": "C15H9ClN4O", "space_group": "P-1", "property": "band gap", "method": {"name": "HSE06, without phonons or spin–orbit coupling, but for the values that name the coupling", "program": "dft", "known_error": ""}, "notes": ["HSE06's band edges were sought on its k-mesh, at points where the ground state's bands lie at or near their edges, and where its own levels pointed to a narrower gap. So a place that symmetry doesn't fix is usually taken from those bands, and is only rough.", "Coordinates of k are in the reciprocal axes of the conventional cell."], "structure": {"cell": {"a": 7.243, "b": 7.226, "c": 13.15, "alpha": 83.84, "beta": 74.95, "gamma": 77.87}, "sites": [["C", "2i", -0.0069, 0.1207, 0.1261], ["C", "2i", 0.0334, 0.5727, 0.6654], ["C", "2i", 0.0688, 0.2514, 0.4795], ["C", "2i", 0.0992, 0.7788, 0.9495], ["C", "2i", 0.1171, 0.9468, 0.7803], ["C", "2i", 0.1181, 0.3468, 0.3819], ["C", "2i", 0.1245, 0.7622, 0.4707], ["C", "2i", 0.2247, 0.5887, 0.614], ["C", "2i", 0.2179, 0.4318, 0.7633], ["C", "2i", 0.2773, 0.6816, 0.5168], ["C", "2i", 0.3018, 0.7469, 0.9312], ["C", "2i", 0.2975, 0.329, 0.8465], ["C", "2i", 0.3187, 0.9133, 0.7627], ["C", "2i", 0.4125, 0.8144, 0.8375], ["C", "2i", 0.5026, 0.2866, 0.8318], ["H", "2i", 0.0459, 0.0274, 0.7222], ["H", "2i", 0.0605, 0.6462, 0.1033], ["H", "2i", 0.1501, 0.0925, 0.1108], ["H", "2i", 0.1572, 0.836, 0.3938], ["H", "2i", 0.1826, 0.1859, 0.5188], ["H", "2i", 0.2668, 0.3609, 0.3446], ["H", "2i", 0.3719, 0.6708, 0.9909], ["H", "2i", 0.4269, 0.6904, 0.479], ["H", "2i", 0.4304, 0.2088, 0.177], ["O", "2i", 0.3436, 0.4974, 0.677], ["N", "2i", 0.0074, 0.2914, 0.9552], ["N", "2i", 0.0348, 0.4719, 0.761], ["N", "2i", 0.1961, 0.2659, 0.9372], ["N", "2i", 0.3297, 0.7509, 0.1808], ["Cl", "2i", 0.4549, -0.0001, 0.645]], "relaxed_in": "r²SCAN+rVV10", "starting_structure": "a measured one from the Crystallography Open Database"}, "values": {"band_gap_eV": 2.67, "gap_type": "indirect", "valence_top_at": "zone-boundary point k = (0, 0.5, 0.5)", "conduction_bottom_at": "zone-boundary point k = (0, 0.5, 0)", "least_direct_gap_eV": 2.71, "least_direct_gap_at": "near k = (0.26, 0.39, 0.17)", "band_gap_with_spin_orbit_eV": 2.67}, "ground_state": {"method": "r²SCAN+rVV10", "program": "dft", "energy_above_hull_meV_per_atom": 340, "band_gap_eV": 2.04, "magnetic_order": "none"}, "notes_on_the_results": {"notes": ["At their nearest, the two edges' k-points lie 0.25 Å⁻¹ apart.", "Spin–orbit coupling doesn't change the gap in r²SCAN on this structure, and so is taken not to change HSE06's.", "The remaining notes are on the crystal's structure and ground state.", "Its volume ends 8% smaller than in the measured structure from which it began. The calculation leaves out thermal and zero-point expansion."]}, "run_times": {"this_property": ["HSE06 single point with band energies (60 atoms, 18 k-points, bands at 9 k-points): 34 s on 32 vCPUs (Intel Xeon).", "r²SCAN single point, 2 runs (60 atoms): 10 s (18 k-points) and 26 s (75 k-points) on 16 vCPUs (Intel Xeon).", "r²SCAN single point with band energies, 3 runs (60 atoms, 18 k-points): from 12 s (bands at 15 k-points) to 38 s (bands at 81 k-points) on 16 vCPUs (Intel Xeon), summing to 74 s.", "r²SCAN+SOC single point with band energies (60 atoms, 18 k-points, with a search for the band edges over many further k-points): 25 s on 16 vCPUs (Intel Xeon).", "Together these used 54 vCPU-minutes.", "Of these, the runs added for a study of the band edges with spin–orbit coupling (methods run: r²SCAN, r²SCAN+SOC) used 36 vCPU-minutes.", "A calculation may also rest on runs that weren't added for it."]}}